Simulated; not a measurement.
{"property": "how strain changes a hop's barrier", "host": "silicon", "formula": "Si", "defect": "an interstitial La", "symbol": "La_i", "method": "Plane-wave PAW DFT, in a supercell of 256 sites with one k-point away from Γ, Gaussian smearing of 0.01 eV and no symmetry, at 0 K and without vibrations, dispersion or spin–orbit coupling. The starts are the lowest form and the highest saddle of the lowest path for long-range travel that a search with elastic bands had found in r²SCAN, without strain and with an older build. r²SCAN relaxed the atoms to 0.005 eV/Å without strain, and to 0.01 at each strain of the series. The saddle, to twice those forces, came from a minimum-mode search that tested its curvature and order once but not its ends, and was mostly followed by relaxations across that mode and our own Newton steps along it. HSE06 and PBEsol each moved the atoms again, without strain. Each method has its own lattice and elastic constants, and its cutoff's middle is 450 eV in r²SCAN, 390 eV in HSE06 and 390 eV in PBEsol. Each relaxed cell was searched for lower electronic states. A strained one starts from the unstrained structure and magnetic order, so another form may come lower under strain. Dipoles come from the stress less the perfect supercell's, averaged over the defect's own symmetry. Charged formation energies have Kumagai and Oba's correction, with r²SCAN's static permittivity and its slope in the strain. Their dipoles take the band edge's own slope, in place of the program's estimated offset. A barrier is a plain difference of energies.", "known_error": "This kind missed its check against measurements. The main methods missed five measured migration volumes, all small, by 93% of their mean size on average. Only one was in a host with a gap, germanium, where r²SCAN has the right sign but over twice the size. No saddle's anisotropy was checked. A migration volume can depend on the supercell's size, mostly in oxides and Ge. In r²SCAN a larger supercell changed 13 of 77 migration volumes by over 10% and 0.5 Å³, with a median of 19% among those. Ten of them were among the 32 in oxides, and two among the five in Ge.", "definitions": "Strain and stress are positive in tension. The conventional cell's a lies along x and its b in the plane of x and y, and tensors are listed as xx, yy, zz, yz, xz and xy. The elastic dipole is minus the formation energy's slope in the strain, with the atoms' chemical potentials fixed. The relaxation volume is that energy's slope in the pressure, where 1 Å³ is 6.24 meV/GPa. It's the crystal's change of volume at a fixed number of sites. An atom's listed neighbours are only its nearest, and may leave out bonds that are over about a tenth longer. A charged defect's values depend on where its electrons go, and have the Fermi level tied to the valence band's top unless they name the conduction band. Where a strain splits either edge, dipoles and slopes take its mean. The barrier is the saddle's energy over the lowest form's, which needn't lie beside it, and leaves out the defect's formation. The migration dipole is the saddle's less the mean over the lowest form's orientations, and a positive migration volume means that pressure raises the barrier. Under biaxial strain the crystal is a film on the named plane with a free face, and under uniaxial stress a bar along the named direction with free sides, both by linear elasticity. Slopes are for the printed orientation under each equivalent plane or direction. The series takes at each sign the one that lowers the energy most, as if the defect could turn, and does so for the form and the saddle separately, so it gives the easiest copy of this hop, which needn't be enough for long-range travel. The barrier's slopes hold only while a strain splits the lowest form's orientations by less than kT.", "notes": ["By the search, a change of spin on the way could lower the barrier.", "This charge needn't be the stable one at a given Fermi level.", "In r²SCAN the search for lower electronic states lowered the saddle by 0.06 eV, and the values are for that lower state."], "host_crystal": {"space_group": "Fd-3m", "a_b_c_Å": {"r²SCAN": [5.444, 5.444, 5.444], "HSE06": [5.439, 5.439, 5.439], "PBEsol": [5.432, 5.432, 5.432]}, "volume_per_atom_Å3": {"r²SCAN": 20.17, "HSE06": 20.11, "PBEsol": 20.04}, "bulk_modulus_GPa": {"r²SCAN": 97, "HSE06": 98, "PBEsol": 94}, "elastic_constants_in_r²SCAN_GPa": {"C11": 168, "C12": 61, "C44": 81}, "band_gap_eV": {"r²SCAN": 0.77, "HSE06": 1.14, "PBEsol": 0.47}, "gap_under_pressure_meV_per_GPa": {"r²SCAN": -17.7, "HSE06": -17.8, "PBEsol": -18.8}}, "lowest_form": {"charge": 3, "net_spin_μB": 0, "structure_in_r²SCAN": {"point_group_within_0.04_Å": "-43m", "in_words": "One La lies between the sites, with 4 Si at 2.67 Å and 6 Si at 2.91 Å. The host's other largest moves are Si by 0.31 Å, Si by 0.31 Å, Si by 0.31 Å and Si by 0.31 Å.", "nearest_atoms_Å": ["La 0.00 0.00 0.00", "Si -1.54 -1.54 1.54", "Si 1.54 1.54 1.54", "Si 1.54 -1.54 -1.54", "Si -1.54 1.54 -1.54", "Si 0.00 0.00 -2.91", "Si 0.00 -2.91 0.00", "Si 2.91 0.00 0.00", "Si -2.91 0.00 0.00", "Si 0.00 2.91 0.00", "Si 0.00 0.00 2.91"]}, "Bader_charges_and_volumes_in_r²SCAN": "La +1.17 e and 19.1 Å³", "elastic_dipole_eV": {"r²SCAN": [23.6, 23.6, 23.6, 0.0, 0.0, 0.0], "HSE06": [23.5, 23.5, 23.5, 0.0, 0.0, 0.0], "PBEsol": [21.6, 21.6, 21.6, 0.0, 0.0, 0.0]}, "relaxation_volume_Å3": {"r²SCAN": 39.2, "HSE06": 38.5, "PBEsol": 37.0}, "relaxation_volume_with_the_Fermi_level_at_the_conduction_band_Å3": {"r²SCAN": 30.7, "HSE06": 29.9, "PBEsol": 28.0}}, "saddle": {"charge": 3, "net_spin_μB": 0, "structure_in_r²SCAN": {"point_group_within_0.04_Å": "m", "in_words": "One La lies between the sites, with 9 Si at 2.69 to 2.97 Å and 1 Si at 3.18 Å. One Si has 1 Si at 2.27 Å, 2 Si at 2.46 Å and 1 La at 2.69 Å, and lies 0.81 Å from a site of Si, which in the perfect crystal has 4 neighbours at a mean 2.36 Å. The host's other largest moves are Si by 0.67 Å, Si by 0.46 Å, Si by 0.36 Å and Si by 0.32 Å. The largest moments, in μB, are 0.35 on Si and -0.34 on Si.", "nearest_atoms_Å": ["Si -0.92 0.35 0.92", "La 0.92 -0.35 -0.92", "Si -1.94 2.11 1.94", "Si 0.94 -0.85 1.98", "Si -1.98 -0.85 -0.94", "Si 2.66 0.76 -2.66", "Si -0.47 -2.22 -2.44", "Si 2.44 -2.22 0.47", "Si 1.34 2.40 -1.34", "Si 1.03 -0.74 -3.86", "Si 3.86 -0.74 -1.03", "Si 0.99 -3.53 -0.99", "Si 3.93 2.14 -3.93"]}, "elastic_dipole_eV": {"r²SCAN": [25.1, 21.0, 25.1, -3.8, -6.8, 3.8], "HSE06": [24.9, 20.8, 24.9, -3.9, -6.7, 3.9], "PBEsol": [22.6, 18.3, 22.6, -3.3, -5.7, 3.3]}, "relaxation_volume_Å3": {"r²SCAN": 39.3, "HSE06": 38.4, "PBEsol": 36.2}, "relaxation_volume_with_the_Fermi_level_at_the_conduction_band_Å3": {"r²SCAN": 30.8, "HSE06": 29.9, "PBEsol": 27.2}}, "hop": {"largest_moves_between_its_ends": "La by (-0.5, 1.6, 0.3) Å, Si by (1.0, 0.8, -0.9) Å and Si by (-0.7, -0.9, 0.8) Å", "barrier_eV": {"r²SCAN": 0.86, "HSE06": 1.0, "PBEsol": 0.89}, "migration_dipole_eV": {"r²SCAN": [1.5, -2.7, 1.5, -3.8, -6.8, 3.8], "HSE06": [1.4, -2.7, 1.4, -3.9, -6.7, 3.9], "PBEsol": [1.0, -3.3, 1.0, -3.3, -5.7, 3.3]}, "migration_volume_Å3": {"r²SCAN": 0.2, "HSE06": 0.0, "PBEsol": -0.7}, "slopes_of_the_barrier": {"meV_per_%_of_biaxial_strain": {"(0 0 1), (1 0 0)": {"r²SCAN": 23, "HSE06": 24, "PBEsol": 31}, "(0 1 0)": {"r²SCAN": -49, "HSE06": -48, "PBEsol": -46}}, "meV_per_%_of_strain_under_uniaxial_stress": {"[1 1 0], [0 1 -1]": {"r²SCAN": -30, "HSE06": -30, "PBEsol": -21}, "[1 -1 0], [0 1 1]": {"r²SCAN": 51, "HSE06": 53, "PBEsol": 49}, "[1 0 -1]": {"r²SCAN": -95, "HSE06": -93, "PBEsol": -83}, "[1 0 1]": {"r²SCAN": 49, "HSE06": 49, "PBEsol": 40}}}, "classical_rates_with_an_assumed_prefactor_of_1e13_per_s": {"at_400_°C": {"log10_of_hops_per_s": {"r²SCAN": 6.6, "HSE06": 5.5, "PBEsol": 6.3}, "factor_at_1_GPa_of_pressure": {"r²SCAN": 0.98, "HSE06": 1.0, "PBEsol": 1.1}, "range_of_the_methods_in_decades": 1.1}, "at_1000_°C": {"log10_of_hops_per_s": {"r²SCAN": 9.6, "HSE06": 9.0, "PBEsol": 9.5}, "factor_at_1_GPa_of_pressure": {"r²SCAN": 0.99, "HSE06": 1.0, "PBEsol": 1.0}, "range_of_the_methods_in_decades": 0.6}}}, "agreement_of_the_methods": "Each of the defect's volumes and slopes has 3 methods. Of the 11 that aren't close to zero, they differ on the sign of 1 (the migration volume), and their range is a median 12% of the largest size.", "series_in_r²SCAN": {"hydrostatic_pressure": {"volume_change_%": [-1.5, 0.0, 1.5], "pressure_GPa": [1.5, 0.0, -1.4], "lowest_form": {"mean_distance_from_La_to_its_10_nearest_Si_Å": [2.8, 2.814, 2.827]}, "saddle": {"mean_distance_from_La_to_its_9_nearest_Si_Å": [2.828, 2.843, 2.858]}, "barrier_eV": [0.86, 0.858, 0.857]}, "biaxial_strain_on_(0 0 1)_unless_another_is_named": {"strain_%": [-2.0, -1.0, 0.0, 1.0, 2.0], "stress_GPa": [-3.91, -1.9, 0.0, 1.78, 3.46], "volume_change_per_unit_strain": 1.27, "lowest_form": {"mean_distance_from_La_to_its_10_nearest_Si_Å": [2.79, 2.802, 2.814, 2.826, 2.837]}, "saddle": {"plane": ["(0 0 1)", "(0 0 1)", null, "(0 1 0)", "(0 1 0)"], "mean_distance_from_La_to_its_9_nearest_Si_Å": [2.819, 2.831, 2.843, 2.856, 2.869]}, "barrier_eV": [0.795, 0.831, 0.858, 0.805, 0.744]}, "uniaxial_stress_along_[1 1 0]_unless_another_is_named": {"strain_%": [-1.0, 0.0, 1.0], "stress_GPa": [-1.76, 0.0, 1.69], "volume_change_per_unit_strain": 0.59, "lowest_form": {"mean_distance_from_La_to_its_10_nearest_Si_Å": [2.808, 2.814, 2.819]}, "saddle": {"direction": ["[1 -1 0]", null, "[1 0 -1]"], "mean_distance_from_La_to_its_9_nearest_Si_Å": [2.837, 2.843, 2.849]}, "barrier_eV": [0.808, 0.858, 0.763]}}, "run_times": ["r²SCAN relaxation and search for lower states of the perfect supercell, in the DFT code (256 atoms): 158 s on 16 vCPUs (AMD EPYC).", "r²SCAN relaxation and search for lower states, in the DFT code (257 atoms): 221 s on 16 vCPUs (AMD EPYC).", "r²SCAN relaxations and searches for lower states under strain of the perfect supercell, in the DFT code, 6 runs (256 atoms): 170 to 340 s each on 16 vCPUs (AMD EPYC).", "r²SCAN relaxations and searches for lower states under strain, in the DFT code (257 atoms): 1,116 s on 16 vCPUs (AMD EPYC).", "r²SCAN saddle search and search for lower states, in the DFT code (257 atoms): 4,349 s on 16 vCPUs (AMD EPYC).", "r²SCAN saddle searches and searches for lower states under strain, in the DFT code (257 atoms): 3,038 s on 16 vCPUs (AMD EPYC).", "HSE06 relaxation and search for lower states of the perfect supercell, in the DFT code (256 atoms): 30 s on one H200.", "HSE06 relaxation and search for lower states, in the DFT code (257 atoms): 37 s on one H200.", "HSE06 saddle search and search for lower states, in the DFT code (257 atoms): 67 s on one H200.", "PBEsol relaxation and search for lower states of the perfect supercell, in the DFT code (256 atoms): 60 s on 16 vCPUs (AMD EPYC).", "PBEsol relaxation and search for lower states, in the DFT code (257 atoms): 198 s on 16 vCPUs (Intel Xeon).", "PBEsol saddle search and search for lower states, in the DFT code (257 atoms): 1,112 s on 16 vCPUs (AMD EPYC)."]}